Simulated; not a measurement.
{"formula": "La6FeNi2", "space_group": "P2_1/c", "property": "orbital make-up of the electronic states", "method": {"name": "r²SCAN, with Löwdin's projections of the states", "program": "our DFT code", "known_error": "In our tests on 61 crystals, our DFT code and VASP agreed within 0.05 eV on a centre and 1 point on a share nine times in ten, but another choice of orbitals often changes a share by 10 to 60% of itself, and typically moves a centre by 0.1 eV, or by 0.3 for an early metal's d and 0.7 for a metal's p."}, "notes": ["Our DFT code projects the states on free atoms' orbitals, made orthogonal by Löwdin's method, and our own script averages over energy, so counts and shares are approximate.", "A shell's centre is the mean energy of the middle 80% of its filled states, over all its element's atoms, and its marks are the means around their 10% and 90% points. Its count includes its share of the bonds, so a formally empty shell has one too.", "Energies are from the Fermi level, and states are counted down to −12 eV, or −17 for La 5d. A shell may have gaps between its marks, so its centre is a mean and needn't be a level. Weight in a distant band can pull a mark far out, and the centre too.", "Densities of states are of both spins, and are converged to about 5%, except beside narrow peaks and in dips. Those at the Fermi level are averaged over about 0.1 eV, so beside a steep edge they take in its tail.", "The rest of the states lies in shells that aren't named, such as most elements' outer s, or in no orbital, as between the atoms. Most metals' empty p shells aren't projected on, so their neighbours' counts and shares take in part of that weight.", "The d shell of La is wide enough to take in part of the neighbours' states, so its weight in the filled states and at the Fermi level can be too high.", "The f shell of La is empty in the free atom, so its count is mixed in from other states, and its weight in the filled states and at the Fermi level depends much on the projection.", "The remaining notes are on the crystal's structure and ground state.", "r²SCAN puts the magnetic metals Cr, Fe and Co too low in energy beside many of their compounds, so one that has been made can seem unstable, most of all where that element is among its competing phases."], "caution": "The crystal's structure or ground state is in some doubt; see the notes after the results.", "structure": {"cell": {"a": 6.752, "b": 7.306, "c": 12.231, "beta": 120.82}, "sites": [["La", "4e", 0.0919, 0.06, 0.2482], ["La", "4e", 0.2562, 0.6849, 0.0812], ["La", "4e", 0.3795, 0.1725, 0.0681], ["Fe", "2a", 0, 0, 0], ["Ni", "4e", 0.319, 0.1079, 0.7705]], "relaxed_in": "r²SCAN", "starting_structure": "a calculated one from the Alexandria database"}, "values": {"filled_shells": {"La 5d": {"electrons_per_atom": 2.3, "centre_eV": -1.48, "lower_mark_eV": -2.7, "upper_mark_eV": -0.2}, "La 4f": {"electrons_per_atom": 0.2, "centre_eV": -1.28, "lower_mark_eV": -2.2, "upper_mark_eV": -0.2}, "Fe 3d": {"electrons_per_atom": 7.0, "centre_eV": -1.42, "lower_mark_eV": -2.1, "upper_mark_eV": -0.8}, "Ni 3d": {"electrons_per_atom": 8.9, "centre_eV": -1.91, "lower_mark_eV": -2.3, "upper_mark_eV": -1.4}}, "states_at_the_fermi_level_per_eV_per_atom": 1.02, "mean_states_per_eV_per_atom_in_ranges_from_the_fermi_level": {"−1.5 to 0 eV": 1.18, "−0.3 to 0 eV": 1.0, "0 to 0.3 eV": 0.98, "0 to 1.5 eV": 1.32}, "shares_at_the_fermi_level_percent": {"La 5d": 67, "La 4f": 6, "Fe 3d": 6, "Ni 3d": 6, "the rest": 15}, "states_at_the_fermi_level_per_eV_per_atom_of_its_element": {"La 5d": 1.02, "La 4f": 0.098, "Fe 3d": 0.57, "Ni 3d": 0.26}}, "ground_state": {"method": "r²SCAN", "program": "our DFT code", "energy_above_hull_meV_per_atom": 138, "magnetic_order": "antiferromagnetic", "kind_of_order_is_decided_in_this_method": false}, "notes_on_the_results": {"notes": ["Within 1.5 eV of the Fermi level the density of states, per eV and atom and averaged over about 0.1 eV, is highest (2.20) at the lower end of that range. Within 1.5 eV of the Fermi level it is lowest (0.75) at −0.65 eV.", "The remaining notes are on the crystal's structure and ground state.", "The magnetic order is undecided, since the lowest states are too close to rank with confidence. DFT often gives a metal weak moments that the real one lacks, so this one's may not be real."]}, "run_times": {"this_property": ["Our DFT code, r²SCAN single point with density of states (18 atoms, 120 k-points, 630-point k-mesh for the density of states, spin-polarised): 28 min on 32 vCPUs (Intel Xeon)."]}}